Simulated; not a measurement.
{"formula": "CaRhPd2B", "space_group": "P4/mmm", "property": "plasma frequency and Fermi velocity", "method": {"name": "r²SCAN", "program": "The DFT code and BoltzTraP2 26.3.1", "known_error": "In our tests on 28 metals, its plasma frequencies missed the measured ones by 13% in the median and were mostly too high, most of all in the magnets Fe and FeSn, at 1.7 and 2.6 times the measured."}, "notes": ["BoltzTraP2 interpolated the bands from 612 irreducible k-points. The sums over the Fermi surface are at 300 K, without spin–orbit coupling. The plasma frequency is Drude's, unscreened. All electrons are taken to have one mean free path λ, which isn't calculated. Correlations that make electrons heavier are left out."], "values": {"plasma_frequency_eV": 2.69, "rms_fermi_velocity_1e5_m_per_s": 5.31, "resistivity_times_mean_free_path_1e-16_ohm_m2": 44.3, "lowest_plasma_frequency_eV": 2.51, "highest_plasma_frequency_eV": 3.02, "resistivity_times_mean_free_path_along_best_axis_1e-16_ohm_m2": 36.2, "resistivity_times_mean_free_path_along_worst_axis_1e-16_ohm_m2": 49.8}, "structure": {"cell": {"a": 4.262, "c": 4.148}, "sites": [["Ca", "1a", 0, 0, 0], ["Rh", "1c", 0.5, 0.5, 0], ["Pd", "2e", 0, 0.5, 0.5], ["B", "1d", 0.5, 0.5, 0.5]], "relaxed_in": "r²SCAN", "starting_structure": "a calculated one from the Alexandria database"}, "ground_state": {"method": "r²SCAN", "program": "dft", "energy_above_hull_meV_per_atom": 78, "magnetic_order": "none"}, "notes_on_the_results": {"notes": ["The plasma frequency is 2.51 eV in the ab plane and 3.02 along c, with a root mean square of 2.69. On their own k-mesh, these sums have 0.15 states per eV and atom at the Fermi level.", "The resistivity times λ is 49.8 × 10⁻¹⁶ Ω m² in the ab plane and 36.2 along c, with a harmonic mean of 44.3."]}, "run_times": {"this_property": ["r²SCAN single point with band energies, 4 runs (5 atoms, 588 k-points): from 9 s (bands at 105 k-points) to 19 s (bands at 320 k-points) on 4 vCPUs (AMD EPYC), summing to 51 s.", "r²SCAN single point with band energies (5 atoms, 588 k-points, bands at 612 k-points): 8 s on 16 vCPUs (AMD EPYC).", "BoltzTraP2, band interpolation and Boltzmann transport, 3 runs (5 atoms, 3 bands): from 6 s (105 irreducible k-points) to 9 s (612 irreducible k-points) on 4 vCPUs (AMD EPYC), summing to 22 s.", "Together these used 7.0 vCPU-minutes."]}}